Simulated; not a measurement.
{"formula": "TiPt2Au", "space_group": "Pmmn", "property": "electric field gradients and quadrupole couplings", "method": {"name": "r²SCAN", "program": "dft", "known_error": "These runs use's own PAW data, which differ from the ground state's."}, "notes": ["The gradients are for atoms at rest. Vzz is the tensor's principal value of largest size. A coupling is the size of eQVzz/h, for the isotope's tabulated quadrupole moment Q (Stone, IAEA, INDC(NDS)-0833, 2021).", "Spin–orbit coupling is left out, which can move the gradients at and beside Pt and Au. In our tests it moved some heavy elements' by next to nothing, and Bi's in Bi₂Se₃ by over half.", "We haven't compared a gradient at Pt with measurement, so the known error doesn't cover it."], "caution": "Some of these results are doubtful; see the notes after them.", "structure": {"origin_choice": 2, "cell": {"a": 4.6, "b": 5.594, "c": 4.856}, "sites": [["Ti", "2a", 0.25, 0.25, 0.1722], ["Pt", "4e", 0.25, 0.0008, 0.6727], ["Au", "2b", 0.25, 0.75, 0.1664]], "relaxed_in": "r²SCAN", "starting_structure": "a calculated one from the Alexandria database"}, "values": {"sites": {"Ti": {"Vzz_1e21_V_per_m2": 1.87, "asymmetry": 0.5, "isotope": "49Ti", "quadrupole_coupling_size_MHz": 11.2, "highest_NQR_line_MHz": 2.34}, "Pt": {"Vzz_1e21_V_per_m2": -5.51, "asymmetry": 0.04}, "Au": {"Vzz_1e21_V_per_m2": 15.3, "asymmetry": 0.31, "Vzz_axis": "along b (towards a neighbouring Ti)", "isotope": "197Au", "quadrupole_coupling_size_MHz": 202, "highest_NQR_line_MHz": 102}}}, "ground_state": {"method": "r²SCAN", "program": "dft", "energy_above_hull_meV_per_atom": 34, "magnetic_order": "none"}, "notes_on_the_results": {"notes": ["By Löwdin's projections in the DFT code, Au's d orbitals hold 9.60 electrons, and dxy + dx²−y² − (dxz + dyz)/2 − dz² is +0.02, with z along the axis of Vzz. These counts move charge from anions to cations, so they compare only between sites with like neighbours, and to about 0.03 electron. A positive imbalance makes Vzz more positive, but uneven p orbitals, which aren't counted, often outweigh it.", "The gradient at Pt is what is left of large parts that cancel.", "The gradient at Au is less sure than the known error says. Those of linear gold(I) were 11 to 38% too small, and those of square-planar gold(III) up to 1.9 mm/s off, most of all where the measured one is near zero.", "At Ti and Pt, a coarser mesh of k-points may change the gradient by up to a quarter, or by 0.04 × 10²¹ V/m² where it is small."]}, "run_times": {"this_property": ["r²SCAN single point with electric field gradients (8 atoms, 3,120 k-points): 3.5 min on 4 vCPUs (Intel Xeon).", "r²SCAN single point with electric field gradients on a coarser k-mesh as a check (8 atoms, 1,440 k-points): 45 s on 4 vCPUs (Intel Xeon).", "r²SCAN single point (8 atoms, 756 k-points): 40 s on 4 vCPUs (AMD EPYC).", "Together these used 20 vCPU-minutes."]}}